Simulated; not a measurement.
{"formula": "CaCl2", "space_group": "Pnnm", "property": "dielectric response", "method": {"name": "r²SCAN perturbation theory for the field, and r²SCAN+rVV10 finite displacements for the vibrations, at 0 K", "program": "dft", "known_error": "In our tests against measurements, in r²SCAN, electronic permittivities of main-group and closed-shell compounds were typically 4% too high (65 crystals), and static ones under 20 were 4% off (85, mostly measured at room temperature)."}, "notes": ["The indices and the reflectance, at normal incidence, hold well below the gap and above the vibrations, and the polarisability is by Clausius and Mossotti's relation. A single permittivity is a mean over directions, and the single index and the reflectance follow from the mean electronic permittivity. The principal indices are listed lowest first, and the birefringence is their spread.", "Tensors have x along a and y in the plane of a and b, and a Born tensor is that of the atom at its site's listed position, with a row for each direction of the field.", "The listed frequencies are harmonic, at Γ and transverse, with each degenerate set given once. Stability away from Γ wasn't calculated.", "The remaining notes are on the crystal's structure and ground state.", "A real form can lie above another if it is made at high pressure or temperature. DFT can also misrank two forms, as r²SCAN puts rutile above anatase, and hcp Co above bcc.", "The gap of a halide in r²SCAN+rVV10 is typically 25 to 35% too narrow, by our tests."], "caution": "The crystal's structure or ground state is in some doubt; see the notes after the results.", "values": {"static_permittivity": 6.47, "electronic_permittivity": 2.71, "ionic_permittivity": 3.76, "refractive_index": 1.65, "principal_refractive_indices": [1.635, 1.642, 1.66], "birefringence": 0.025, "reflectance_below_the_gap": 0.06, "electronic_polarisability_Å3_per_formula_unit": 7.11, "static_permittivity_tensor": [[6.44, 0, 0], [0, 7.37, 0], [0, 0, 5.59]], "electronic_permittivity_tensor": [[2.67, 0, 0], [0, 2.7, 0], [0, 0, 2.76]], "born_charges_e": [{"site": "Ca", "mean": 2.36, "tensor": [[2.24, 0.22, 0], [0.07, 2.32, 0], [0, 0, 2.51]]}, {"site": "Cl", "mean": -1.18, "tensor": [[-1.12, -0.48, 0], [-0.49, -1.16, 0], [0, 0, -1.25]]}], "infrared_active_frequencies_cm-1": [75, 97, 219, 226, 228, 247, 250], "permittivity_that_each_adds": [0.85, 0.68, 0.02, 0.31, 0.95, 0.4, 0.55], "other_optical_frequencies_cm-1": [60, 76, 119, 159, 161, 213, 233, 255], "highest_polar_longitudinal_frequency_cm-1": 325}, "measured": ["Measured: refractive index 1.52 (at 589 nm, 298 K).", "Measured: static permittivity 10.5 (deformed rutile)."], "structure": {"cell": {"a": 6.16, "b": 6.463, "c": 4.124}, "sites": [["Ca", "2a", 0, 0, 0], ["Cl", "4g", 0.2628, 0.3402, 0]], "relaxed_in": "r²SCAN+rVV10", "starting_structure": "a measured one from the Crystallography Open Database"}, "ground_state": {"method": "r²SCAN+rVV10", "program": "dft", "energy_above_hull_meV_per_atom": 10, "magnetic_order": "none"}, "notes_on_the_results": {"notes": ["Of the 3.76 that the ions add to the mean permittivity, 0.95 comes from the vibration at 228 cm⁻¹ (kinetic energy 64% Ca and 36% Cl), 0.85 from that at 75 cm⁻¹ (77% Cl and 23% Ca) and 0.68 from that at 97 cm⁻¹ (75% Cl and 25% Ca). The polar vibrations' mean frequency, weighted by what each adds and taken over inverse squares, is 119 cm⁻¹.", "The lowest optical vibration's kinetic energy is 100% Cl, and the highest one's 100% Cl.", "The structure's symmetry forbids piezoelectricity.", "The remaining notes are on the crystal's structure and ground state.", "The crystal lies 10 meV per atom above another structure of this formula, one built by analogy in space group Pbca."]}, "run_times": {"this_property": ["r²SCAN+rVV10 finite-difference Γ-point phonons with their ground state (6 atoms, 54 k-points): 14 s on 16 vCPUs (AMD EPYC).", "r²SCAN DFPT permittivity and Born charges with their ground state (6 atoms, 54 k-points, further k-points of its own for the field's response): 19 s on 4 vCPUs (AMD EPYC).", "Together these used 5.0 vCPU-minutes."]}}